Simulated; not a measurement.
{"formula": "Ba2PdNbO6", "space_group": "Fm-3m", "property": "Bader charges", "method": {"name": "r²SCAN, with Bader's analysis of the density", "program": "our DFT code", "known_error": "In our tests on over 100 crystals, our DFT code's and VASP's mean charges of an element differed by 0.01 e in the median, and by about 0.3 e at most, in perchlorates, where our DFT code's match a calculation with all the electrons."}, "notes": ["A Bader charge is not an oxidation state: in a salt it's usually smaller, and in an alloy it also counts how the atoms share the space.", "Our own script averages the atoms' charges, and gives any maximum of the density on a bond between two like atoms of a non-metal or metalloid to those atoms.", "Electrons between the atoms, as in an electride, count as an atom's unless the density has a maximum there.", "The remaining notes are on the crystal's structure and ground state.", "Without a U, r²SCAN can turn an insulating oxide or halide with moments into a metal.", "r²SCAN can give a metal moments that are too large, or that the real one lacks, and can choose the wrong order."], "caution": "The crystal's structure or ground state is in some doubt; see the notes after the results.", "values": {"mean_charges_e": {"Ba": 1.6, "Pd": 1.3, "Nb": 2.76, "O": -1.21}, "mean_basin_volumes_Å3": {"Ba": 21.4, "Pd": 12.0, "Nb": 8.8, "O": 12.3}}, "structure": {"cell": {"a": 8.189}, "sites": [["Ba", "8c", 0.25, 0.25, 0.25], ["Pd", "4a", 0, 0, 0], ["Nb", "4b", 0.5, 0.5, 0.5], ["O", "24e", 0.2576, 0, 0]], "relaxed_in": "r²SCAN", "starting_structure": "a calculated one from the Alexandria database"}, "ground_state": {"method": "r²SCAN", "program": "our DFT code", "energy_above_hull_meV_per_atom": 45, "magnetic_order": "antiferromagnetic"}, "notes_on_the_results": {"notes": ["The remaining notes are on the crystal's structure and ground state.", "The Pd ions lie on a symmetry axis and, by a rough count from the net moment, may have their d level partly filled, and no run started from a Jahn–Teller distortion that alternates from ion to ion. So r²SCAN could have missed a gap that needs such a distortion, or an order of the orbitals or charges."]}, "run_times": {"this_property": ["Our DFT code, r²SCAN single point with Bader charges (20 atoms, 432 k-points, spin-polarised): 45 s on 16 vCPUs (Intel Xeon)."]}}